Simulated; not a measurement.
{"formula": "Y3SiN", "space_group": "Cmcm", "property": "plasma frequency and Fermi velocity", "method": {"name": "r²SCAN", "program": "The DFT code and BoltzTraP2 26.3.1", "known_error": "In our tests on 28 metals, its plasma frequencies missed the measured ones by 13% in the median and were mostly too high, most of all in the magnets Fe and FeSn, at 1.7 and 2.6 times the measured."}, "notes": ["BoltzTraP2 interpolated the bands from 620 irreducible k-points. The sums over the Fermi surface are at 300 K, without spin–orbit coupling. The plasma frequency is Drude's, unscreened. All electrons are taken to have one mean free path λ, which isn't calculated. Correlations that make electrons heavier are left out.", "These are the figures of the magnetic order that is given, and can change much with that order."], "caution": "The crystal's structure or ground state is in some doubt; see the notes after the results.", "structure": {"cell": {"a": 3.668, "b": 12.237, "c": 9.297}, "sites": [["Y", "4c", 0, 0.0569, 0.25], ["Y", "8f", 0, 0.3722, 0.0524], ["Si", "4c", 0, 0.7454, 0.25], ["N", "4a", 0, 0, 0]], "relaxed_in": "r²SCAN", "starting_structure": "a calculated one from the Alexandria database"}, "values": {"plasma_frequency_eV": 2.78, "rms_fermi_velocity_1e5_m_per_s": 3.4, "resistivity_times_mean_free_path_1e-16_ohm_m2": 25.3, "lowest_plasma_frequency_eV": 0.94, "highest_plasma_frequency_eV": 4.34, "resistivity_times_mean_free_path_along_best_axis_1e-16_ohm_m2": 11.6, "resistivity_times_mean_free_path_along_worst_axis_1e-16_ohm_m2": 140}, "ground_state": {"method": "r²SCAN", "program": "dft", "energy_above_hull_meV_per_atom": 81, "magnetic_order": "antiferromagnetic"}, "notes_on_the_results": {"notes": ["The plasma frequency is 4.34 eV along a, 1.87 along c and 0.94 along b, with a root mean square of 2.78. On their own k-mesh, these sums have 0.53 states per eV and atom at the Fermi level.", "The resistivity times λ is 11.6 × 10⁻¹⁶ Ω m² along a, 39.4 along c and 140 along b, with a harmonic mean of 25.3.", "The remaining notes are on the crystal's structure and ground state.", "Only some starts reach its moments, and DFT often gives such a metal moments that the real one lacks, so this one's may not be real."]}, "run_times": {"this_property": ["r²SCAN single point with band energies, 8 runs (20 atoms, 216 k-points, spin-polarised): from 28 s (bands at 44 k-points) to 72 s (bands at 320 k-points) on 16 vCPUs (AMD EPYC), summing to 7.7 min.", "BoltzTraP2, band interpolation and Boltzmann transport, 4 runs (20 atoms, 22 bands): from 5 s (99 irreducible k-points) to 8 s (620 irreducible k-points) on 4 vCPUs (AMD EPYC), summing to 28 s.", "Together these used 2.1 vCPU-hours."]}}